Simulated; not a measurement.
{"formula": "Hf2Cr3Al", "space_group": "R-3m", "property": "orbital make-up of the electronic states", "method": {"name": "r²SCAN, with Löwdin's projections of the states", "program": "our DFT code", "known_error": "In our tests on 61 crystals, our DFT code and VASP agreed within 0.05 eV on a centre and 1 point on a share nine times in ten, but another choice of orbitals often changes a share by 10 to 60% of itself, and typically moves a centre by 0.1 eV, or by 0.3 for an early metal's d and 0.7 for a metal's p."}, "notes": ["Our DFT code projects the states on free atoms' orbitals, made orthogonal by Löwdin's method, and our own script averages over energy, so counts and shares are approximate.", "A shell's centre is the mean energy of the middle 80% of its filled states, over all its element's atoms, and its marks are the means around their 10% and 90% points. Its count includes its share of the bonds, so a formally empty shell has one too.", "Energies are from the Fermi level, and states are counted down to −17 eV. A shell may have gaps between its marks, so its centre is a mean and needn't be a level. Weight in a distant band can pull a mark far out, and the centre too.", "Densities of states are of both spins, and are converged to about 5%, except beside narrow peaks and in dips. Those at the Fermi level are averaged over about 0.1 eV, so beside a steep edge they take in its tail.", "The rest of the states lies in shells that aren't named, such as most elements' outer s, or in no orbital, as between the atoms. Most metals' empty p shells aren't projected on, so their neighbours' counts and shares take in part of that weight.", "These states are calculated without spin–orbit coupling, which would split Hf 5d.", "The remaining notes are on the crystal's structure and ground state.", "r²SCAN puts the magnetic metals Cr, Fe and Co too low in energy beside many of their compounds, so one that has been made can seem unstable, most of all where that element is among its competing phases.", "A non-collinear magnetic order, of which none was calculated, may be lower.", "r²SCAN can give a metal moments that are too large, or that the real one lacks, and can choose the wrong order.", "r²SCAN's large moments on Cr made several metals' volumes over 5% too large in our tests."], "caution": "The crystal's structure or ground state is in some doubt; see the notes after the results.", "structure": {"cell": {"a": 5.195, "c": 12.933}, "sites": [["Hf", "6c", 0, 0, 0.3787], ["Cr", "9d", 0.5, 0, 0.5], ["Al", "3a", 0, 0, 0]], "relaxed_in": "r²SCAN", "starting_structure": "a calculated one from the Alexandria database"}, "values": {"filled_shells": {"Hf 5d": {"electrons_per_atom": 3.0, "centre_eV": -1.75, "lower_mark_eV": -4.2, "upper_mark_eV": -0.3}, "Cr 3d": {"electrons_per_atom": 5.0, "centre_eV": -2.02, "lower_mark_eV": -3.4, "upper_mark_eV": -0.7}, "Al 3p": {"electrons_per_atom": 2.5, "centre_eV": -2.88, "lower_mark_eV": -5.0, "upper_mark_eV": -0.8}}, "states_at_the_fermi_level_per_eV_per_atom": 0.8, "mean_states_per_eV_per_atom_in_ranges_from_the_fermi_level": {"−1.5 to 0 eV": 0.96, "−0.3 to 0 eV": 0.83, "0 to 0.3 eV": 0.9, "0 to 1.5 eV": 0.83}, "shares_at_the_fermi_level_percent": {"Hf 5d": 45, "Cr 3d": 38, "Al 3p": 5, "the rest": 13}, "states_at_the_fermi_level_per_eV_per_atom_of_its_element": {"Hf 5d": 1.07, "Cr 3d": 0.6, "Al 3p": 0.22}}, "ground_state": {"method": "r²SCAN", "program": "our DFT code", "energy_above_hull_meV_per_atom": 115, "magnetic_order": "antiferromagnetic"}, "notes_on_the_results": {"notes": ["Within 1.5 eV of the Fermi level the density of states, per eV and atom and averaged over about 0.1 eV, is highest (1.16) at the lower end of that range. Within 1.5 eV of the Fermi level it is lowest (0.45) at +1.15 eV.", "The remaining notes are on the crystal's structure and ground state.", "In its magnetic order, a distortion strains the crystal by up to 1.8% and shifts atoms by up to 0.08 Å, which is averaged out in the structure that is given."]}, "run_times": {"this_property": ["Our DFT code, r²SCAN single point with density of states (12 atoms, 245 k-points, 1,521-point k-mesh for the density of states, spin-polarised): 2.5 min on 16 vCPUs (AMD EPYC)."]}}